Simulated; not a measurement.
{"formula": "HfRhIrGa", "space_group": "I-4m2", "property": "plasma frequency and Fermi velocity", "method": {"name": "r²SCAN", "program": "The DFT code and BoltzTraP2 26.3.1", "known_error": "In our tests on 28 metals, its plasma frequencies missed the measured ones by 13% in the median and were mostly too high, most of all in the magnets Fe and FeSn, at 1.7 and 2.6 times the measured."}, "notes": ["BoltzTraP2 interpolated the bands from 301 irreducible k-points. The sums over the Fermi surface are at 300 K, without spin–orbit coupling. The plasma frequency is Drude's, unscreened. All electrons are taken to have one mean free path λ, which isn't calculated. Correlations that make electrons heavier are left out."], "caution": "Some of these results are doubtful; see the notes after them.", "values": {"plasma_frequency_eV": 5.25, "rms_fermi_velocity_1e5_m_per_s": 8.84, "resistivity_times_mean_free_path_1e-16_ohm_m2": 15.9, "lowest_plasma_frequency_eV": 2.05, "highest_plasma_frequency_eV": 8.61, "resistivity_times_mean_free_path_along_best_axis_1e-16_ohm_m2": 5.93, "resistivity_times_mean_free_path_along_worst_axis_1e-16_ohm_m2": 98.4}, "structure": {"cell": {"a": 4.203, "c": 6.99}, "sites": [["Hf", "2a", 0, 0, 0], ["Rh", "2c", 0, 0.5, 0.25], ["Ir", "2d", 0, 0.5, 0.75], ["Ga", "2b", 0, 0, 0.5]], "relaxed_in": "r²SCAN", "starting_structure": "a calculated one from the Open Quantum Materials Database"}, "ground_state": {"method": "r²SCAN", "program": "dft", "energy_above_hull_meV_per_atom": 0, "magnetic_order": "none"}, "notes_on_the_results": {"notes": ["The plasma frequency is 2.05 eV in the ab plane and 8.61 along c, with a root mean square of 5.25. On their own k-mesh, these sums have 0.21 states per eV and atom at the Fermi level.", "The resistivity times λ is 98.4 × 10⁻¹⁶ Ω m² in the ab plane and 5.93 along c, with a harmonic mean of 15.9.", "Its free electrons move almost only along one direction. Such a metal often opens a gap by a Peierls distortion, which needs a larger cell or less symmetry than the relaxation allows."]}, "run_times": {"this_property": ["r²SCAN single point with band energies, 3 runs (4 atoms, 800 k-points): from 16 s (bands at 114 k-points) to 21 s (bands at 301 k-points) on 4 vCPUs (AMD EPYC), summing to 57 s.", "BoltzTraP2, band interpolation and Boltzmann transport, 2 runs (4 atoms, 4 bands): 7 s (114 irreducible k-points) and 8 s (301 irreducible k-points) on 4 vCPUs (AMD EPYC).", "Together these used 4.8 vCPU-minutes."]}}